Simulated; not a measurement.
{"formula": "NiIr5", "space_group": "Pmmn", "property": "magnetic moments under pressure", "method": {"name": "r²SCAN, from cells of slightly less and more volume with the shape and atoms relaxed, at 0 K", "program": "dft", "known_error": "In our tests of r²SCAN on three strongly magnetic metals, the net moment's fall with pressure was within 12% of the measured one in two of them, but three times too small in YFe₂, and in 29 crystals whose d ln m/d ln V was 1 or more, another meta-GGA found no magnetic order in half, and typically differed by a factor of two in the rest."}, "notes": ["The values leave out spin–orbit coupling."], "caution": "The crystal's structure or ground state is in some doubt; see the notes after the results.", "structure": {"origin_choice": 2, "cell": {"a": 3.79, "b": 8.051, "c": 5.383}, "sites": [["Ni", "2a", 0.25, 0.25, 0.1274], ["Ir", "2a", 0.25, 0.25, 0.622], ["Ir", "4e", 0.25, 0.5814, 0.6261], ["Ir", "4e", 0.25, 0.5849, 0.1213]], "relaxed_in": "r²SCAN", "starting_structure": "a calculated one from the Alexandria database"}, "values": {"log_moment_slope_with_log_volume": 19.3, "hydrostatic_bulk_modulus_GPa": 343}, "ground_state": {"method": "r²SCAN", "program": "dft", "energy_above_hull_meV_per_atom": 38, "magnetic_order": "antiferromagnetic", "kind_of_order_is_decided_in_this_method": false}, "notes_on_the_results": {"notes": ["With 2% less and more volume (steps of 0.02 in ln V), and the shape and atoms relaxed, in the same magnetic order, the pressure changes by +7.21 and −6.49 GPa, which is a bulk modulus of 343 GPa. Each 1% of volume changes a by 0.34%, b by 0.33% and c by 0.32%.", "The integral of the spin density's size, which is 0.10 μB per atom, changes by −44.04% when squeezed and by +33.36% when stretched, so d ln m/d ln V is 19.35.", "The remaining notes are on the crystal's structure and ground state.", "The magnetic order is undecided, since the lowest states are too close to rank with confidence. DFT often gives a metal weak moments that the real one lacks, so this one's may not be real."]}, "run_times": {"this_property": ["r²SCAN relaxation in a fixed cell, 10 runs (24 atoms, 264 k-points, spin-polarised): from 54 s to 2.9 min (both of those: 3 steps) on 16 vCPUs (Intel Xeon), summing to 19 min."]}}